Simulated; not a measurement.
{"material": "amorphous Ta₆₀Zr₃₂Si₈ oxide", "family": "amorphous high-κ oxides", "design": {"base": "Ta", "second": "Si", "second_percent": 8, "third": "Zr", "third_percent": 32, "fourth": null, "fourth_percent": 0, "nitrogen": 0}, "nominal_atomic_percent": {"O": 69.7, "Si": 2.42, "Ta": 18.18, "Zr": 9.7}, "method": "One cell of this glass, which learned potentials quenched from the melt and DFT then relaxed. One cell's values scatter about the glass's. Springs kept the hot anions from pairing. So fast a quench leaves more disorder than a real glass has, and the composition may really crystallise or unmix. VASP then calculated the cells in r²SCAN+rVV10 at one k-point, without spin. A cell counts as relaxed if no force is over 0.15 eV/Å. A learned potential proposes how the ions follow a strain or a field, and directions in which it slides are pinned. That can leave one cell's modulus a fifth too high. The moduli are Voigt's averages, an upper bound. Neighbours are counted within 1.32 times the cation's usual distance to its three nearest anions, and their means are over the cations. The mean bond length averages each kind of bond's median. The formation energy is from the elements' crystals and molecules, whose runs had their own cutoff and k-meshes, with no correction. The electrons' responses are plain r²SCAN's. The spectrum is of independent electrons on a finer mesh, with the empty bands raised by HSE06's shift. Tauc's line is fitted where α is 30,000 to 200,000 per cm, and no gap is given where it ends well below the cells' lowest transitions. The index is at 633 nm, from ε∞ in a finite field, with that spectrum's dispersion.", "check_against_measurements": {"summary": "Against measurements on dense films and bulk glasses of oxides and oxynitrides, this method's mean error, and its root-mean-square error in a change, were: density 1% low and 5% (45 cases); Young's modulus 18% low and 21% (29 cases); index 1% high and 3% (34 cases); dielectric constant κ 3% low and 37% (76 cases); Tauc gap 13% low and 23% (31 cases, and 1 with no value). Over amorphous materials of all sorts, they were 1% high and 2% for 50 bond lengths, and 1% high and 13% for 53 coordination numbers. No formation energy or thermal conductivity was compared.", "properties": {"density": {"bar": "met", "least_change_taken_as_resolved": "12%"}, "Young's modulus": {"bar": "missed, with an error in a change of 21% (23% among films), against a bar of 11% and 64% for predicting no change", "least_change_taken_as_resolved": "26%"}, "refractive index": {"bar": "missed, with an error in a change of 4.1% among films, against a bar of 3.5% and 19% for predicting no change", "least_change_taken_as_resolved": "7%"}, "dielectric constant κ": {"bar": "missed, with an error in a change of 37% (45% among films), against a bar of 15% and 90% for predicting no change", "least_change_taken_as_resolved": "57%"}, "Tauc gap": {"bar": "missed, with an error in a change of 23%, against a bar of 9% and 39% for predicting no change", "least_change_taken_as_resolved": "26%"}, "mean bond length": {"bar": "missed, with an error in a change of 2.7% among films, against a bar of 2% and 22% for predicting no change", "least_change_taken_as_resolved": "4%"}, "mean coordination number": {"bar": "missed, with an error in a change of 13% (15% among films), against a bar of 10% and 69% for predicting no change", "least_change_taken_as_resolved": "17%"}}}, "known_limit": "In the comparison with measurements, five of nine films with much La or Zr had a calculated κ of 1.6 to 1.8 times the measured one, though two of LaLuO₃ had a third too little. So a rise in κ that comes from adding either may not be real.", "atoms_in_the_cell": {"O": 69, "Si": 3, "Ta": 18, "Zr": 9}, "density_g_per_cm3": 6.037, "youngs_modulus_gpa": 83.128, "mean_coordination": 5.433, "mean_bond_length_angstrom": 1.967, "formation_energy_ev_per_atom": -3.165, "static_dielectric_constant": 14.004, "refractive_index": 1.99, "tauc_gap_ev": 4.975, "bulk_modulus_gpa": 50.824, "shear_modulus_gpa": 33.864, "electronic_dielectric_constant": 3.818, "hse06_gap_between_levels_at_gamma_ev": 4.834, "failures": [], "structure_from_the_learned_potential": {"cubic_cell_side_angstrom": 11.346, "positions_angstrom": {"O": [[6.841, 0.99, 1.418], [7.682, 3.389, 5.302], [5.725, 4.726, 0.373], [8.125, 6.294, 4.832], [8.861, 1.488, 6.682], [1.059, 8.304, 2.344], [7.351, 3.696, 2.43], [10.863, 8.451, 8.631], [3.028, 0.804, 1.199], [3.994, 7.619, 4.913], [7.034, 0.298, 9.177], [2.681, 0.114, 5.555], [3.485, 5.559, 9.826], [10.026, 8.149, 3.486], [5.051, 10.07, 5.61], [10.334, 1.529, 10.897], [8.381, 8.085, 9.975], [2.867, 8.684, 10.312], [3.448, 2.236, 8.97], [4.237, 1.423, 3.975], [0.979, 9.46, 5.181], [4.407, 5.285, 6.669], [4.125, 11.297, 10.192], [8.193, 3.253, 11.254], [6.273, 7.598, 2.761], [0.059, 3.297, 9.048], [10.889, 0.321, 8.107], [3.495, 9.954, 3.208], [8.932, 6.178, 2.398], [9.643, 0.62, 2.161], [1.368, 0.914, 10.24], [7.262, 8.635, 4.898], [9.016, 3.073, 8.697], [11.141, 1.142, 5.285], [8.181, 9.474, 2.305], [2.168, 4.212, 7.857], [0.744, 6.549, 9.623], [4.662, 0.321, 7.689], [2.428, 3.367, 11.274], [9.192, 6.721, 7.726], [7.143, 5.233, 7.156], [6.073, 2.85, 8.158], [9.47, 5.298, 9.706], [4.938, 2.64, 2.021], [9.242, 10.555, 10.173], [10.082, 4.216, 6.575], [0.297, 5.543, 2.621], [5.198, 3.92, 4.378], [3.874, 2.576, 6.432], [5.041, 10.073, 1.077], [0.634, 2.391, 2.263], [2.824, 3.663, 3.197], [0.562, 9.761, 10.469], [8.077, 9.284, 7.488], [5.721, 7.653, 7.259], [6.242, 1.489, 5.815], [0.726, 11.215, 3.034], [10.439, 7.35, 0.299], [5.293, 2.113, 10.87], [6.126, 10.806, 3.379], [5.998, 9.281, 9.626], [9.961, 3.154, 3.731], [0.002, 4.297, 0.079], [2.814, 5.74, 1.227], [1.409, 1.822, 7.178], [4.933, 7.598, 0.091], [1.704, 10.015, 7.978], [2.586, 7.54, 7.74], [8.272, 0.858, 4.251]], "Si": [[2.712, 2.726, 7.559], [4.254, 3.02, 3.475], [7.817, 1.748, 5.527]], "Ta": [[10.839, 1.485, 3.362], [6.565, 3.084, 0.817], [7.786, 9.816, 9.209], [10.004, 7.195, 9.753], [4.254, 5.898, 0.097], [2.953, 1.529, 10.83], [1.447, 8.518, 9.046], [4.514, 0.455, 5.834], [1.621, 9.711, 3.473], [10.855, 7.139, 2.137], [8.848, 4.804, 7.828], [10.998, 11.282, 9.95], [7.897, 11.282, 2.603], [4.543, 9.451, 10.768], [8.057, 7.725, 3.352], [10.022, 3.314, 10.481], [5.506, 1.361, 9.06], [4.064, 7.065, 6.685]], "Zr": [[8.55, 4.497, 3.723], [5.229, 8.954, 3.913], [1.011, 11.12, 6.455], [1.563, 4.693, 9.692], [5.7, 3.756, 6.31], [10.611, 2.312, 7.243], [4.769, 0.469, 2.139], [7.596, 7.456, 6.58], [1.527, 4.138, 1.764]]}}, "structure_relaxed_by_dft": {"cubic_cell_side_angstrom": 11.315, "positions_angstrom": {"O": [[6.814, 0.999, 1.395], [7.679, 3.371, 5.313], [5.727, 4.715, 0.367], [8.112, 6.287, 4.821], [8.836, 1.448, 6.679], [1.082, 8.274, 2.36], [7.35, 3.66, 2.436], [10.813, 8.458, 8.625], [3.013, 0.8, 1.198], [3.934, 7.614, 4.861], [7.025, 0.306, 9.149], [2.654, 0.064, 5.5], [3.482, 5.554, 9.79], [9.989, 8.152, 3.464], [5.041, 10.022, 5.621], [10.332, 1.516, 10.894], [8.327, 8.052, 9.952], [2.861, 8.665, 10.309], [3.446, 2.257, 8.944], [4.216, 1.435, 3.976], [0.946, 9.396, 5.191], [4.368, 5.275, 6.629], [4.125, 11.274, 10.157], [8.169, 3.226, 11.207], [6.232, 7.571, 2.742], [0.065, 3.3, 9.025], [10.839, 0.311, 8.094], [3.515, 9.968, 3.195], [8.907, 6.16, 2.388], [9.625, 0.615, 2.122], [1.377, 0.91, 10.174], [7.244, 8.615, 4.866], [9.0, 3.046, 8.668], [11.111, 1.145, 5.277], [8.14, 9.442, 2.267], [2.149, 4.214, 7.815], [0.733, 6.542, 9.59], [4.621, 0.331, 7.668], [2.423, 3.374, 11.241], [9.185, 6.689, 7.704], [7.107, 5.245, 7.133], [6.076, 2.855, 8.127], [9.433, 5.266, 9.677], [4.911, 2.641, 2.018], [9.212, 10.521, 10.177], [10.062, 4.192, 6.549], [0.289, 5.521, 2.647], [5.215, 3.931, 4.355], [3.859, 2.568, 6.397], [5.06, 10.052, 1.081], [0.654, 2.367, 2.257], [2.806, 3.676, 3.226], [0.565, 9.724, 10.495], [8.083, 9.255, 7.453], [5.689, 7.642, 7.211], [6.222, 1.47, 5.786], [0.711, 11.155, 3.038], [10.412, 7.339, 0.299], [5.262, 2.115, 10.839], [6.12, 10.803, 3.389], [5.978, 9.257, 9.567], [9.946, 3.149, 3.711], [0.004, 4.299, 0.094], [2.817, 5.73, 1.234], [1.414, 1.79, 7.17], [4.944, 7.584, 0.088], [1.702, 10.001, 7.99], [2.566, 7.526, 7.723], [8.283, 0.863, 4.223]], "Si": [[2.7, 2.725, 7.53], [4.241, 3.03, 3.477], [7.8, 1.721, 5.517]], "Ta": [[10.811, 1.468, 3.349], [6.548, 3.065, 0.828], [7.774, 9.794, 9.176], [9.959, 7.17, 9.725], [4.258, 5.884, 0.096], [2.952, 1.535, 10.796], [1.436, 8.489, 9.051], [4.489, 0.448, 5.811], [1.641, 9.677, 3.5], [10.835, 7.126, 2.134], [8.816, 4.773, 7.801], [10.974, 11.24, 9.94], [7.878, 11.256, 2.573], [4.547, 9.426, 10.743], [8.027, 7.704, 3.314], [9.999, 3.297, 10.46], [5.492, 1.363, 9.032], [4.025, 7.058, 6.641]], "Zr": [[8.539, 4.488, 3.737], [5.213, 8.933, 3.905], [0.991, 11.057, 6.447], [1.567, 4.683, 9.663], [5.687, 3.764, 6.295], [10.592, 2.292, 7.21], [4.746, 0.466, 2.146], [7.576, 7.445, 6.558], [1.522, 4.14, 1.778]]}}, "run_times": ["melt and quench on the learned potential PET-MAD-S 1.6 (with VASP's single points, to correct its pressure), 6 runs (99 atoms): 6,090 to 7,406 s each on 4 vCPUs (AMD EPYC).", "r²SCAN+rVV10 relaxation in VASP, 6 runs (99 atoms): 363 to 1,624 s each on 16 vCPUs (AMD EPYC).", "r²SCAN response to a field in VASP, 4 runs (99 atoms): 1,329 to 2,984 s each on 16 vCPUs (AMD EPYC, Intel Xeon).", "r²SCAN response to a field in VASP (again, by damped steps, as the Born charges had missed their sum rule), 2 runs (99 atoms): 1,761 to 4,251 s each on 16 vCPUs (AMD EPYC, Intel Xeon).", "r²SCAN+rVV10 force constants in VASP, 4 runs (99 atoms): 473 to 866 s each on 16 vCPUs (AMD EPYC, Intel Xeon).", "r²SCAN+rVV10 elastic constants in VASP, 6 runs (99 atoms): 837 to 1,381 s each on 16 vCPUs (AMD EPYC, Intel Xeon).", "HSE06 levels in VASP, 4 runs (99 atoms): 217 to 386 s each on 16 vCPUs (AMD EPYC).", "r²SCAN optical spectrum in VASP, 4 runs (99 atoms): 629 to 1,034 s each on 16 vCPUs (AMD EPYC, Intel Xeon)."]}